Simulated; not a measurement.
{"title": "First ligand exchange, on hydroxylated α-Al₂O₃(0001), with 15.3 bridging OH per nm²: Zr(OMe)₄ monomer binds at O–H and loses OMe as MeOH", "sort": "first ligand exchange", "process": "Steps of this sort occur in a precursor's half-cycle of atomic layer deposition. These molecules and this surface are one of many combinations that were calculated for comparison, and need not be a working process.", "equation": "O–H* + Zr(OMe)₄ → O–Zr(OMe)₃* + MeOH", "notation": "A star marks what is bound to the surface. OMe is methoxo. Zr(OMe)₄ arrives as a monomer. Such compounds can form dimers or chains, and the energies leave out what it takes to part those.", "surface": "hydroxylated α-Al₂O₃(0001), with 15.3 bridging OH per nm²", "molecules": ["Zr(OMe)₄, tetramethoxozirconium", "MeOH, methanol"], "series": [{"series": "on several surfaces: Zr(OMe)₄ monomer binds at X–H and loses OMe as MeOH", "what_changes": "the surface", "here": "hydroxylated α-Al₂O₃(0001), with 15.3 bridging OH per nm²"}, {"series": "on hydroxylated α-Al₂O₃(0001), with 15.3 bridging OH per nm²: M(OMe)₄ binds at O–H and loses OMe as MeOH", "what_changes": "the central atom M", "here": "Zr (monomer)"}, {"series": "on hydroxylated α-Al₂O₃(0001), with 15.3 bridging OH per nm²: ZrL₄ binds at O–H and loses L as HL", "what_changes": "the ligand L", "here": "OMe (monomer)"}], "method": {"slab": "The slab was cut from the bulk crystal, with 4 Al–O₃–Al layers, of which the lowest is held. Each outer Al was replaced by three H. Its back is bare and relaxed. The cell has r²SCAN+rVV10's own lattice constants. For this record DFT relaxed all but the 35 held atoms of the slab's 154 (Al₄₉H₂₁O₈₄), in a periodic cell of 12.58 by 12.58 Å at 120° (1.37 nm²) that is 25 Å high. Any DFT that went into making the slab beforehand, as for its lattice constants, was done in our DFT code, another plane-wave PAW code.", "dft": "Plane-wave PAW DFT in VASP 6.6.1, with a cutoff of 500 eV, the Γ point alone, Gaussian smearing of 0.01 eV and a dipole correction. Each gas is one molecule in a box, at the same cutoff. The PAW datasets are VASP's Al, C_GW_new, H_GW, O_GW_new and Zr_sv_GW, whose projectors are applied in real space on slabs. Structures were converged on r²SCAN+rVV10's own forces, to 0.03 eV/Å unless a doubt says otherwise, by our optimiser, in which a learned potential only chooses the next point. Each energy is then a single point from a fresh start, with its total moment held at a whole number. Where a closed shell on a slab had orbitals that polarise easily, or a narrow gap, a start with opposed moments was tried too, and a triplet if that won, if the gap was narrow or, in r²SCAN+rVV10, if one atom had filled and empty levels close together. A molecule with a small gap was tried at other total moments. Other methods began from r²SCAN+rVV10's moments, and on a slab kept an open shell's total. The lowest state is given, and that search can miss a lower one. The values in HSE06-D3(BJ), rev-vdW-DF2 and RPBE are such single points on r²SCAN+rVV10's structures, and not those methods' own minima or saddles. RPBE has no dispersion term, so can put a state that dispersion binds, as it does a large adsorbed molecule, far too high. Short launches in RPBE start each run, seed its spins, and print the charges of r²SCAN+rVV10's orbitals, which they then hold still. Their energies and forces, of which VASP can warn, aren't used.", "search": "Paths were searched with the potential PET-MAD (PET-MAD-S 1.6, learned from r²SCAN without spin), with D3(BJ) added. From 28 choices of reacting atoms it relaxed 224 poses with the bonds half made, tried to climb from 32 of them to saddles, and drove the bonds from 20 other starts, and found 29 paths, repeats included. The choices were of these sorts: at an OH bonded to two Al, with that group's own hydrogen; at an OH bonded to two Al, with the proton of a neighbour, an OH bonded to two Al; at an OH bonded to two Al, with that group's own hydrogen, from a start that also touches an OH bonded to two Al. A second learned potential made 182 further searches for saddles and relaxed 200 poses of the adsorbed gas. The path that is given began as the second potential's proposal. 8 of the lowest paths were then tried in DFT. The record gives one that runs downhill from the gas if there is one, and otherwise the lowest, preferring those without side reactions. Each saddle has a negative curvature in DFT, and was followed down on both sides. A lower path, or another reaction altogether, may exist. Any barrier between the gas and the path's start wasn't searched for in DFT.", "zero_point_terms": "They are harmonic, from the vibrations of 16 atoms at and around the reacting bonds, with all the others held. Each is for r²SCAN+rVV10's own states, and needn't suit a method whose value is between others. None is given for a value whose free molecule isn't wholly among those atoms. DFT's are from central differences of 0.03 Å, which soften the turning of an X–H, so that a free H₂'s or HF's reads up to about 200i cm⁻¹. "}, "known_errors": ["This sort of step missed our check against measurements. Against 4 measured apparent activation energies, of silanes with silica's OH and of water with Al–CH₃, with zero-point terms added, r²SCAN+rVV10 was off by 0.27 eV on average (31% of their mean size), and too low in 2. On the same structures the error was 0.26 eV (30%) in HSE06-D3(BJ), 0.28 eV (33%) in rev-vdW-DF2, 0.48 eV (56%) in RPBE. Of 5 differences over 0.3 eV between those cases, r²SCAN+rVV10 had the right sign in 3, and was off by 0.45 eV (55%) on average. One reference was measured in supercritical CO₂, and one is our slope through two measured rates. No barrier of a metal precursor, or on a nitride, was checked. As a rough test of energies, one molecule's ligand exchanges in r²SCAN+rVV10 released this share of a whole cycle's measured heat, which includes the film's condensation: 72% for Al₂O₃. These checks, and any counts of repeated searches, are from calculations in our DFT code, another code. On our DFT code's structures for 81 cases, VASP's barriers and energies differed from that code's by a mean 0.016 eV in r²SCAN+rVV10 (1.4% of their mean size), by 0.009 eV or less in HSE06-D3(BJ) and RPBE (under 1%), and by 0.031 eV in rev-vdW-DF2 (3%). In the 38 quickest of 64 cases that were repeated whole, r²SCAN+rVV10's values differed by a median 0.013 eV (1%). But three of those searches ended with another path or site, and had values up to fourfold, or 1.5 eV, apart.", "In 97 random steps of this kind, searched with one potential, a second search with twice the tries found a path more than 0.1 eV lower, or one with no barrier, in 16, where barriers averaged 0.9 eV. Three slower ones hadn't ended, and neither search can find a mechanism that wasn't among its routes.", "In our DFT code, a finer k-mesh moved barriers and reaction energies by under 0.01 eV on average (under 1%), and by 0.17 eV at most.", "Energies are electronic ones, extrapolated to no smearing, with no zero-point, thermal or entropy terms and no spin–orbit coupling. They hold for this slab and coverage, and the slab's size wasn't varied for this case."], "reacting_bonds": {"site_and_mechanism": "at an OH bonded to two Al, with that group's own hydrogen, from a start that also touches an OH bonded to two Al", "bonds_to_form": ["H135–O157", "Zr155–O114"], "bonds_to_break": ["O114–H135"], "pairs_that_the_search_drew_together": ["Zr155–O128"], "bonds_free_to_break_or_stay": ["Zr155–O157"]}, "outcome": "One saddle was found on the path. The path's largest rise is from the path's end to the products apart.", "values": [{"quantity": "barrier", "definition": "The energy of the saddle less that of the adsorbed complex. The path itself starts 0.30 eV above the latter, and no barrier between those two was calculated.", "eV": {"r²SCAN+rVV10": 0.37, "HSE06-D3(BJ)": 0.33, "rev-vdW-DF2": 0.32, "RPBE": 0.34}, "agreement": "The slab's 3 methods with dispersion span 0.05 eV, or 14% of r²SCAN+rVV10's value.", "zero_point_term_to_add_eV": {"r²SCAN+rVV10": -0.1}}, {"quantity": "saddle's energy from the gas", "definition": "The energy of the saddle less that of the reactants apart. It's negative where the saddle lies below the gas's level.", "eV": {"r²SCAN+rVV10": -1.71, "HSE06-D3(BJ)": -1.7, "rev-vdW-DF2": -1.46, "RPBE": 0.62}, "agreement": "The slab's 3 methods with dispersion agree on the sign, and span 0.25 eV, or 15% of r²SCAN+rVV10's value. RPBE, without dispersion, has the opposite sign to r²SCAN+rVV10."}, {"quantity": "reverse barrier", "definition": "The energy of the saddle less that of the path's end.", "eV": {"r²SCAN+rVV10": 0.62, "HSE06-D3(BJ)": 0.63, "rev-vdW-DF2": 0.59, "RPBE": 0.62}, "agreement": "The slab's 3 methods with dispersion span 0.04 eV, or 6% of r²SCAN+rVV10's value.", "zero_point_term_to_add_eV": {"r²SCAN+rVV10": -0.12}}, {"quantity": "largest rise", "definition": "Each method's own largest rise from one state to a later one, between the reactants and the products, among the states that it calculated. In r²SCAN+rVV10 it's from the path's end to the products apart.", "eV": {"r²SCAN+rVV10": 0.86, "HSE06-D3(BJ)": 0.69, "rev-vdW-DF2": 0.74, "RPBE": 0.62}, "agreement": "The slab's 3 methods with dispersion span 0.17 eV, or 20% of r²SCAN+rVV10's value.", "zero_point_term_to_add_eV": {"r²SCAN+rVV10": -0.08}}, {"quantity": "adsorption energy", "definition": "The energy of the adsorbed complex less that of the reactants apart. It's negative where the gas binds, before it reacts. Only places near the reacting sites were searched.", "eV": {"r²SCAN+rVV10": -2.08, "HSE06-D3(BJ)": -2.03, "rev-vdW-DF2": -1.79, "RPBE": 0.28}, "agreement": "The slab's 3 methods with dispersion agree on the sign, and span 0.29 eV, or 14% of r²SCAN+rVV10's value. RPBE, without dispersion, has the opposite sign to r²SCAN+rVV10."}, {"quantity": "reaction energy", "definition": "The energy of the products apart less that of the reactants apart. It's negative where the step releases energy. The surface after was relaxed from this path's end, and may not be in its lowest form.", "eV": {"r²SCAN+rVV10": -1.47, "HSE06-D3(BJ)": -1.64, "rev-vdW-DF2": -1.32, "RPBE": -0.06}, "agreement": "The slab's 3 methods with dispersion agree on the sign, and span 0.32 eV, or 22% of r²SCAN+rVV10's value. RPBE, without dispersion, has the same sign as r²SCAN+rVV10."}, {"quantity": "reaction energy to the lowest product found", "definition": "The same equation's energy, to the lowest product of a separate search over sites and conformers, which a learned potential proposed and DFT relaxed. No path to that product was calculated. This case's series take this value. Its route or site, before it relaxed: at an OH bonded to two Al, with that group's own hydrogen. In it O128 is bonded to Al109, Al100 and Zr155; Zr155 is bonded to O172, O162, O128, O167, O116 and O124.", "eV": {"r²SCAN+rVV10": -1.57, "HSE06-D3(BJ)": -1.71, "rev-vdW-DF2": -1.4, "RPBE": -0.08}, "agreement": "The slab's 3 methods with dispersion agree on the sign, and span 0.31 eV, or 20% of r²SCAN+rVV10's value. RPBE, without dispersion, has the same sign as r²SCAN+rVV10."}, {"quantity": "reaction energy before anything leaves", "definition": "The energy of the path's end less that of the reactants apart.", "eV": {"r²SCAN+rVV10": -2.33, "HSE06-D3(BJ)": -2.33, "rev-vdW-DF2": -2.06, "RPBE": 0.0}, "agreement": "The slab's 3 methods with dispersion agree on the sign, and span 0.27 eV, or 12% of r²SCAN+rVV10's value."}, {"quantity": "desorption energy of what leaves", "definition": "The energy of the products apart less that of the path's end. It includes the surface's relaxation afterwards, and no barrier to it was searched for.", "eV": {"r²SCAN+rVV10": 0.86, "HSE06-D3(BJ)": 0.69, "rev-vdW-DF2": 0.74, "RPBE": -0.06}, "agreement": "The slab's 3 methods with dispersion agree on the sign, and span 0.17 eV, or 20% of r²SCAN+rVV10's value. RPBE, without dispersion, has the opposite sign to r²SCAN+rVV10.", "zero_point_term_to_add_eV": {"r²SCAN+rVV10": -0.08}}], "rate_constants": {"about": "log₁₀ of rates in s⁻¹ over one saddle at one site, by harmonic transition-state theory. Each takes its method's energies, and r²SCAN+rVV10's quantum vibrations of the atoms that the zero-point terms cover, with those under 50 cm⁻¹ raised to that. The spread is that of the methods with dispersion. It isn't the whole error, since tunnelling, other paths, anharmonic motion and the other atoms' entropy are left out. None is given where a barrier is too low for the theory, or from a molecule that the method binds by under 3kT. They haven't been checked against measurements, and aren't rates of growth or etching.", "tables": [{"of": "From the adsorbed complex over the saddle. The molecule can desorb instead, so this doesn't rank gases by how readily they react. The products lie above this saddle, so the whole step can be far slower.", "rates": [{"celsius": 100, "log10_per_second": {"r²SCAN+rVV10": 9.1, "HSE06-D3(BJ)": 9.7, "rev-vdW-DF2": 9.8, "RPBE": null}, "spread_in_decades": 0.7}, {"celsius": 200, "log10_per_second": {"r²SCAN+rVV10": 10.0, "HSE06-D3(BJ)": 10.4, "rev-vdW-DF2": 10.5, "RPBE": null}, "spread_in_decades": 0.5}, {"celsius": 300, "log10_per_second": {"r²SCAN+rVV10": 10.5, "HSE06-D3(BJ)": 10.9, "rev-vdW-DF2": 10.9, "RPBE": null}, "spread_in_decades": 0.4}, {"celsius": 400, "log10_per_second": {"r²SCAN+rVV10": 10.9, "HSE06-D3(BJ)": 11.2, "rev-vdW-DF2": 11.2, "RPBE": null}, "spread_in_decades": 0.3}]}, {"of": "Backwards from the path's end over the saddle. The molecule can desorb instead, so this doesn't rank gases by how readily they react.", "rates": [{"celsius": 100, "log10_per_second": {"r²SCAN+rVV10": 6.0, "HSE06-D3(BJ)": 5.8, "rev-vdW-DF2": 6.3, "RPBE": null}, "spread_in_decades": 0.5}, {"celsius": 200, "log10_per_second": {"r²SCAN+rVV10": 7.5, "HSE06-D3(BJ)": 7.3, "rev-vdW-DF2": 7.7, "RPBE": null}, "spread_in_decades": 0.4}, {"celsius": 300, "log10_per_second": {"r²SCAN+rVV10": 8.4, "HSE06-D3(BJ)": 8.3, "rev-vdW-DF2": 8.6, "RPBE": null}, "spread_in_decades": 0.3}, {"celsius": 400, "log10_per_second": {"r²SCAN+rVV10": 9.1, "HSE06-D3(BJ)": 9.0, "rev-vdW-DF2": 9.3, "RPBE": null}, "spread_in_decades": 0.3}]}]}, "notes": ["HSE06-D3(BJ)'s exact exchange is on VASP's coarser grid (PRECFOCK = Fast). "], "states": {"about": "All of these are r²SCAN+rVV10's, unless a key names another method. An atom's number is its place in the cell, and a bonded neighbour is any atom within about 1.3 times the sum of the covalent radii, which at a saddle can be a mere contact. Energies count from the surface before the step, with any arriving gas far away. An imaginary wavenumber is from DFT's curvature along a direction that the optimiser's model gave, so its size is roughly a lower limit. Stiff vibrations are the harmonic ones above 1300 cm⁻¹, of the atoms around the reacting bonds alone. A slab's gap and edges are those of the whole thin slab at its k-points, surface states and underside included, so they aren't the material's own. Where a molecule has no bound empty level, its LUMO is a state of its box. The dipole is the whole cell's, and is positive where its positive end is on top. Bader's charges are from VASP's smooth valence density, in basins that critic2 found, and in tests lay up to 0.23 e from those of our DFT code (about 6% of Si's, and 10% of H's). ", "in_order": [{"state": "the surface before the step", "is": "a minimum", "lengths_Å": {"O114–H135": 0.96}, "stiff_vibrations_per_cm": [3583, 3807], "bonded_neighbours_Å": {"O114": "H135 0.96, Al110 1.83, Al100 1.94", "O128": "H151 0.97, Al109 1.82, Al100 1.92", "H135": "O114 0.96"}, "bader_charges_e": {"O114": -1.45, "O128": -1.53, "H135": 0.61}, "gap_eV": {"r²SCAN+rVV10": 4.97, "HSE06-D3(BJ)": 5.65}, "band_edges_from_the_vacuum_eV": {"r²SCAN+rVV10": {"highest_filled": -5.57, "lowest_empty": -0.6}, "HSE06-D3(BJ)": {"highest_filled": -6.32, "lowest_empty": -0.67}}, "dipole_e_Å": 0.85}, {"state": "the arriving gas", "is": "a molecule of ZrC₄H₁₂O₄", "lengths_Å": {"Zr155–O157": 1.93}, "stiff_vibrations_per_cm": [1470, 1484, 1485, 2974, 3037, 3039], "bonded_neighbours_Å": {"Zr155": "O172 1.93, O157 1.93, O167 1.93, O162 1.94", "O157": "C156 1.39, Zr155 1.93"}, "bader_charges_e": {"Zr155": 2.61, "O157": -1.25}, "homo_lumo_gap_eV": {"r²SCAN+rVV10": 6.05, "HSE06-D3(BJ)": 6.58}}, {"state": "the adsorbed complex", "is": "a minimum off the path, the lowest that was found with the gas whole, which may lie at another site", "energy_eV": -2.08, "lengths_Å": {"Zr155–O157": 2.06, "Zr155–O128": 2.41, "Zr155–O114": 2.41}, "stiff_vibrations_per_cm": [1443, 1475, 1496, 2938, 2985, 3055, 3465, 3507], "bonded_neighbours_Å": {"O114": "H135 0.98, Al110 1.85, Al100 1.96, Zr155 2.41", "O128": "H151 0.98, Al109 1.87, Al100 1.99, Zr155 2.41", "Zr155": "O172 2.00, O162 2.04, O157 2.06, O167 2.07, O128 2.41, O114 2.41, O121 2.43", "O157": "C156 1.41, Zr155 2.06"}, "bader_charges_e": {"O114": -1.51, "O128": -1.5, "Zr155": 2.65, "O157": -1.24, "sum over the atoms from the gas": -0.04}, "gap_eV": {"r²SCAN+rVV10": 4.79, "HSE06-D3(BJ)": 5.54}, "dipole_e_Å": 0.25, "other_bonds_since_the_reactants": "O121–Zr155 formed"}, {"state": "the path's start", "is": "a minimum", "energy_eV": -1.78, "lengths_Å": {"H135–O157": 1.79, "Zr155–O114": 2.4, "O114–H135": 0.98, "Zr155–O128": 2.3, "Zr155–O157": 2.06}, "other_bonds_since_the_reactants": "O121–Zr155 formed"}, {"state": "the saddle", "is": "a saddle", "energy_eV": -1.71, "lengths_Å": {"H135–O157": 1.37, "Zr155–O114": 2.34, "O114–H135": 1.08, "Zr155–O128": 2.35, "Zr155–O157": 2.18}, "angles_deg": {"O114–H135–O157": 147, "Zr155–O157–H135": 77, "H135–O114–Zr155": 74, "O157–Zr155–O114": 62}, "bonded_neighbours_Å": {"O114": "H135 1.08, Al110 1.82, Al100 1.93, Zr155 2.34", "O128": "H151 0.98, Al109 1.84, Al100 1.97, Zr155 2.35", "H135": "O114 1.08, Zr155 2.29", "Zr155": "O162 1.99, O167 2.01, O172 2.09, O157 2.18, O121 2.32, O114 2.34, O128 2.35, H135 2.29", "O157": "C156 1.40, Zr155 2.18"}, "bader_charges_e": {"O114": -1.52, "O128": -1.51, "H135": 0.66, "Zr155": 2.66, "O157": -1.24}, "gap_eV": {"r²SCAN+rVV10": 4.82, "HSE06-D3(BJ)": 5.59}, "dipole_e_Å": 0.13, "other_bonds_since_the_reactants": "O121–Zr155 formed"}, {"state": "the path's end", "is": "a minimum", "energy_eV": -2.33, "lengths_Å": {"H135–O157": 0.99, "Zr155–O114": 2.06, "O114–H135": 2.43, "Zr155–O128": 2.38, "Zr155–O157": 2.49}, "bonded_neighbours_Å": {"O114": "Al110 1.79, Al100 1.88, Zr155 2.06", "O128": "H151 0.98, Al109 1.83, Al100 1.99, Zr155 2.38", "H135": "O157 0.99", "Zr155": "O162 1.97, O167 2.02, O114 2.06, O172 2.09, O121 2.34, O128 2.38, O157 2.49", "O157": "H135 0.99, C156 1.43, Zr155 2.49"}, "bader_charges_e": {"O114": -1.51, "O128": -1.51, "H135": 0.66, "Zr155": 2.66, "O157": -1.23}, "gap_eV": {"r²SCAN+rVV10": 4.74, "HSE06-D3(BJ)": 5.48}, "dipole_e_Å": 0.41, "other_bonds_since_the_reactants": "O121–Zr155 formed"}, {"state": "the surface after the step", "is": "a minimum", "lengths_Å": {"Zr155–O114": 2.06, "Zr155–O128": 2.3}, "stiff_vibrations_per_cm": [3439], "bonded_neighbours_Å": {"O114": "Al110 1.79, Al100 1.89, Zr155 2.06", "O128": "H151 0.98, Al109 1.83, Al100 2.03, Zr155 2.30", "Zr155": "O162 1.95, O167 1.99, O114 2.06, O172 2.07, O128 2.30, O121 2.32"}, "bader_charges_e": {"O114": -1.51, "O128": -1.52, "Zr155": 2.65}, "gap_eV": {"r²SCAN+rVV10": 5.08, "HSE06-D3(BJ)": 5.82}, "band_edges_from_the_vacuum_eV": {"r²SCAN+rVV10": {"highest_filled": -5.97, "lowest_empty": -0.89}, "HSE06-D3(BJ)": {"highest_filled": -6.76, "lowest_empty": -0.94}}, "dipole_e_Å": 0.41, "other_bonds_since_the_reactants": "O121–Zr155 formed"}, {"state": "the leaving gas", "is": "a molecule of CH₄O", "lengths_Å": {"H135–O157": 0.96}, "stiff_vibrations_per_cm": [1367, 1466, 1488, 1501, 2984, 3038, 3112, 3798], "bonded_neighbours_Å": {"H135": "O157 0.96", "O157": "H135 0.96, C156 1.42"}, "bader_charges_e": {"H135": 0.6, "O157": -1.16}, "homo_lumo_gap_eV": {"r²SCAN+rVV10": 6.37, "HSE06-D3(BJ)": 7.05}}]}, "structures": {"about": "Positions in Å of the reacting groups and the atoms that hold them, with the vacuum along +z. The slab is periodic in its plane, so two bonded atoms may be printed a cell apart. The minima and saddles are r²SCAN+rVV10's.", "the path's start": "Al100 1.81 5.23 11.26; Al109 3.58 3.12 11.65; Al110 2.72 7.82 11.71; O114 1.69 6.62 12.62; O121 0.73 4.30 12.62; O128 3.20 4.70 12.51; H135 1.00 7.06 13.16; H151 3.99 5.30 12.52; Zr155 2.02 5.11 14.45; C156 0.13 7.14 16.04; O157 0.76 6.67 14.89; H158 0.12 6.39 16.84; H159 0.65 8.03 16.44; H160 -0.91 7.42 15.84; C161 -0.60 4.00 15.73; O162 0.78 4.03 15.60; H163 -0.99 3.03 15.38; H164 -0.91 4.09 16.78; H165 -1.10 4.80 15.16; C166 4.88 5.82 15.63; O167 3.62 6.14 15.12; H168 5.67 6.43 15.15; H169 5.12 4.76 15.46; H170 4.93 6.00 16.71; C171 3.28 2.62 15.97; O172 3.21 3.36 14.78; H173 3.90 1.72 15.82; H174 3.74 3.20 16.79; H175 2.29 2.30 16.31", "the saddle": "Al100 1.80 5.24 11.27; Al109 3.58 3.13 11.67; Al110 2.70 7.80 11.71; O114 1.63 6.63 12.60; O121 0.72 4.28 12.60; O128 3.19 4.69 12.56; H135 1.17 7.13 13.44; H151 3.95 5.31 12.57; Zr155 1.85 5.18 14.42; C156 1.22 8.11 15.67; O157 0.86 7.09 14.77; H158 1.11 7.76 16.71; H159 2.26 8.43 15.52; H160 0.56 8.99 15.55; C161 -0.82 4.97 16.11; O162 0.40 4.52 15.61; H163 -1.66 4.39 15.69; H164 -0.86 4.86 17.20; H165 -1.00 6.03 15.86; C166 4.72 5.66 15.67; O167 3.46 6.07 15.21; H168 5.52 6.24 15.18; H169 4.89 4.59 15.46; H170 4.81 5.81 16.75; C171 2.63 2.61 16.06; O172 2.71 3.33 14.85; H173 3.03 1.59 15.93; H174 3.22 3.10 16.85; H175 1.59 2.54 16.41", "the path's end": "Al100 1.80 5.25 11.28; Al109 3.58 3.13 11.69; Al110 2.66 7.75 11.71; O114 1.59 6.61 12.56; O121 0.70 4.31 12.62; O128 3.21 4.69 12.57; H135 1.83 8.46 14.10; H151 3.98 5.29 12.55; Zr155 1.80 5.53 14.30; C156 1.73 8.46 16.09; O157 1.38 7.93 14.81; H158 1.20 7.87 16.84; H159 2.81 8.37 16.26; H160 1.42 9.51 16.18; C161 -0.99 6.06 15.86; O162 0.23 5.51 15.49; H163 -1.82 5.62 15.28; H164 -1.19 5.88 16.93; H165 -1.01 7.15 15.69; C166 4.65 5.55 15.64; O167 3.52 6.19 15.14; H168 5.57 6.01 15.24; H169 4.66 4.48 15.38; H170 4.69 5.63 16.74; C171 2.06 3.14 16.18; O172 2.27 3.57 14.86; H173 2.44 2.11 16.31; H174 2.59 3.77 16.91; H175 1.00 3.15 16.45"}, "run_times": ["search for the step's paths with the learned potential PET-MAD and D3(BJ) (175 atoms): 9,387 s on 16 vCPUs (AMD EPYC).", "first guesses at the step's saddles with the learned potential PET-MAD and D3(BJ) (175 atoms): 789 s on 16 vCPUs (AMD EPYC).", "searches for saddles and their ends with a learned potential, and not DFT, 3 runs (175 atoms): 54 to 483 s each on one shared H100.", "turning groups about their bonds, with no energies: 3 s on 4 vCPUs (Intel Xeon).", "relaxations with a learned potential, and not DFT, 2 runs (169 to 175 atoms): 51 to 95 s each on one shared H100.", "checks of the proposed structures with the learned potential PET-MAD and D3(BJ), 2 runs (175 atoms): 59 to 386 s each on 8 vCPUs (Intel Xeon).", "r²SCAN+rVV10 relaxation in VASP, with the learned potential PET-MAD choosing the steps, 11 runs (154 to 175 atoms): 358 to 1,306 s each on 32 vCPUs (AMD EPYC, Intel Xeon).", "r²SCAN+rVV10 single point in VASP, after a rough start in RPBE, 14 runs (154 to 175 atoms): 297 to 3,213 s each on 32 vCPUs (AMD EPYC, Intel Xeon).", "r²SCAN+rVV10 relaxation of a molecule in VASP, with the learned potential PET-MAD choosing the steps, 3 runs (6 to 21 atoms): 65 to 4,921 s each on 8 vCPUs (AMD EPYC, Intel Xeon).", "r²SCAN+rVV10 single point of a molecule in VASP, after a rough start in RPBE, 3 runs (6 to 21 atoms): 89 to 379 s each on 8 vCPUs (AMD EPYC, Intel Xeon).", "r²SCAN+rVV10 search for saddles and their ends in VASP, with the learned potential PET-MAD choosing the steps (175 atoms): 17,658 s on 32 vCPUs (AMD EPYC).", "search for the lowest product with the learned potential PET-MAD and D3(BJ) (175 atoms): 1,042 s on 16 vCPUs (AMD EPYC).", "rev-vdW-DF2 single point in VASP, after a rough start in RPBE, 6 runs (154 to 175 atoms): 347 to 824 s each on 16 vCPUs (AMD EPYC, Intel Xeon).", "RPBE single point in VASP, after a rough start in RPBE, 6 runs (154 to 175 atoms): 199 to 753 s each on 16 vCPUs (AMD EPYC, Intel Xeon).", "HSE06-D3(BJ) single point in VASP, after a rough start in RPBE, 6 runs (154 to 175 atoms): 854 to 3,811 s each on 32 vCPUs (AMD EPYC, Intel Xeon).", "rev-vdW-DF2 single point of a molecule in VASP, after a rough start in RPBE, 2 runs (6 to 21 atoms): 55 to 197 s each on 8 vCPUs (AMD EPYC).", "RPBE single point of a molecule in VASP, after a rough start in RPBE, 2 runs (6 to 21 atoms): 21 to 77 s each on 8 vCPUs (AMD EPYC, Intel Xeon).", "HSE06-D3(BJ) single point of a molecule in VASP, after a rough start in RPBE, 2 runs (6 to 21 atoms): 30 to 116 s each on 8 vCPUs (AMD EPYC, Intel Xeon).", "r²SCAN+rVV10 force constants by finite differences in VASP, 5 runs (154 to 175 atoms): 4,406 to 10,706 s each on 32 vCPUs (AMD EPYC, Intel Xeon).", "r²SCAN+rVV10 force constants by finite differences in VASP, 2 runs (6 to 21 atoms): 1,189 to 10,101 s each on 8 vCPUs (AMD EPYC, Intel Xeon)."]}